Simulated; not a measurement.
{"formula": "Cs3YPu2Se6", "space_group": "C2/m", "property": "relaxed structure and formation energy", "method": {"name": "r²SCAN+rVV10", "program": "dft", "known_error": "On compounds of Pa to Cm in our tests, with or without rVV10, it missed over 50 measured formation enthalpies by 0.07 to 0.08 eV per atom and 147 volumes by 2.2% on average. Its competing phases and elements may have used any of our builds. Put on one zero, their energies agreed within 0.13 meV per atom in nine of ten, but about one magnetic run in fifty ended in another state."}, "notes": ["A learned potential took the relaxation's first steps, and DFT finished it. No distortion of lower symmetry was looked for, except any that an order of spins or orbitals brings, so the crystal may be unstable against one.", "The hull is built from a list of measured and predicted phases of these elements, in the same method. Most of those were relaxed by a learned potential and then loosely by DFT, which in a few left the potential's cell as it was.", "In our tests the cohesive energies of 22 transition metals missed by 0.4 eV per atom on average, and a compound carries its elements' errors in proportion.", "In our tests the cohesive energies of Th to Cm missed by up to 1 eV per atom.", "The density takes Pu's mass number as 244.", "A label such as Cs1 counts that element's sites, in the structure's order.", "The formation energy is relative to bcc Cs, hcp Y (ferromagnetic in r²SCAN+rVV10, unlike the real metal; the moments lower that metal by about 40 meV per Y atom), distorted δ-Pu (not its usual form, antiferromagnetic in r²SCAN+rVV10, unlike the real metal) and trigonal Se.", "Our list of phases has no other structure of this formula, so none was compared.", "A partly filled 5f shell has several states in r²SCAN, and a calculation can end in one that is up to 0.1 eV per atom above the lowest, with another gap and another ranking of the magnetic orders.", "The moments on plutonium are the spins alone, without the orbital moment, which opposes the spin and is usually as large or larger. The real moments on plutonium, and their order, may be quite different, or they may vanish. With five 5f electrons plutonium's real moment is about 1 μB at most, and with six it is zero, so a larger spin here doesn't mean a larger real moment.", "Plutonium has no stable isotope, so this crystal is radioactive.", "Its gap is called direct or indirect in the zone of the magnetic cell, which is 4 times as large as the crystal's primitive cell and folds its bands. r²SCAN puts the filled 5f levels of plutonium too high and the empty ones too low, so the real gap may be much wider than r²SCAN's.", "r²SCAN+rVV10 can choose the wrong magnetic order, or give one to a crystal that really has none."], "caution": "Some of these results are doubtful; see the notes after them.", "structure": {"cell": {"a": 7.439, "b": 12.893, "c": 8.652, "beta": 106.61}, "sites": [["Cs", "2a", 0, 0, 0], ["Cs", "4g", 0, 0.3324, 0], ["Y", "2d", 0, 0.5, 0.5], ["Pu", "4h", 0, 0.1666, 0.5], ["Se", "4i", 0.2346, 0, 0.6879], ["Se", "8j", 0.2267, 0.336, 0.6876]], "relaxed_in": "r²SCAN+rVV10", "before_relaxation": {"source": "a calculated one from the Alexandria database", "space_group": "C2/m", "cell": {"a": 7.483, "b": 12.962, "c": 8.719, "beta": 106.62}, "sites": [["Cs", "2a", 0, 0, 0], ["Cs", "4g", 0, 0.3333, 0], ["Y", "2d", 0, 0.5, 0.5], ["Pu", "4h", 0, 0.1667, 0.5], ["Se", "4i", 0.2303, 0, 0.685], ["Se", "8j", 0.2273, 0.3343, 0.685]]}}, "values": {"formation_energy_eV_per_atom": -1.901, "energy_above_hull_meV_per_atom": 2, "cohesive_energy_eV_per_atom": 4.43, "band_gap_eV": 0.89, "gap_is_direct": true, "least_direct_gap_eV": 0.89, "density_g_per_cm3": 6.05, "volume_Å3_per_atom": 33.13, "magnetic_order": "antiferromagnetic", "kind_of_order_is_decided_in_this_method": true, "net_moment_μB_per_formula_unit": 0.0, "dimensions_of_bonding": 3, "is_polar": false, "nearest_neighbours_Å": {"Y–Se": 2.89, "Pu–Se": 2.94, "Cs–Se": 3.57}, "neighbours": {"Cs1": "6 Se (4 at 3.57 and 2 at 3.61 Å)", "Cs2": "6 Se (2 at 3.57, 2 at 3.58 and 2 at 3.61 Å)", "Y": "6 Se (2 at 2.89 and 4 at 2.90 Å) [YSe₆ octahedron, angles 86 to 94°]", "Pu": "6 Se (2 at 2.94 and 4 at 2.95 Å) [PuSe₆ octahedron, angles 84 to 95°]", "Se1": "1 Y at 2.89 Å, 2 Pu at 2.95 Å and 3 Cs (2 at 3.58 and 1 at 3.61 Å)", "Se2": "1 Y at 2.90 Å, 2 Pu at 2.94 and 2.95 Å and 3 Cs (2 at 3.57 and 1 at 3.61 Å)"}, "lowest_mixture_of_other_formulas": [{"formula": "CsPuSe2", "space_group": "P6_3/mmc", "share_of_atoms": 0.667, "formation_energy_eV_per_atom": -1.832, "structure_is_from": "Alexandria"}, {"formula": "CsYSe2", "space_group": "R-3m", "share_of_atoms": 0.333, "formation_energy_eV_per_atom": -2.045, "structure_is_by_analogy": true}], "energy_above_that_mixture_meV_per_atom": 2}, "notes_on_the_results": {"notes": ["Through its 6 Se, Y shares edges with 6 Pu. Through its 6 Se, Pu shares edges with 3 Y and 3 Pu. That count leaves out Cs.", "In its magnetic order, a distortion shifts atoms by up to 0.02 Å, which is averaged out in the structure that is given.", "A further run with spin–orbit coupling didn't finish."]}, "run_times": {"relaxation_and_ground_state": ["The learned potential PET-OMat, first guess at the structure, which DFT may not use (12 atoms): 7 s on 4 vCPUs (AMD EPYC).", "r²SCAN+rVV10 single point, 2 runs (12 atoms, spin-polarised): 63 s (36 k-points, light settings) and 3.3 min (3×3×3 k-mesh) on 4 vCPUs (Intel Xeon).", "r²SCAN+rVV10 single point, 18 runs (spin-polarised): from 26 s (12 atoms, 40 k-points, light settings) to 24 min (48 atoms, 36 k-points) on 16 vCPUs (Intel Xeon), summing to 45 min.", "r²SCAN+rVV10 single point (24 atoms, 72 k-points, spin-polarised): 24 min on 32 vCPUs (Intel Xeon).", "r²SCAN+rVV10 relaxation, 2 runs (spin-polarised): 2.6 min (12 atoms, 48 k-points, 5 steps) and 38 min (48 atoms, 16 k-points, 4 steps) on 16 vCPUs (Intel Xeon).", "r²SCAN+rVV10 relaxation (24 atoms, 24 k-points, spin-polarised, 6 steps): 44 min on 32 vCPUs (Intel Xeon).", "r²SCAN+rVV10 relaxation, with its SCF unconverged (24 atoms, 24 k-points, spin-polarised): 7.2 min on 16 vCPUs (Intel Xeon).", "r²SCAN+rVV10 single point, with its SCF unconverged (24 atoms, 72 k-points, spin-polarised): 15 min on 16 vCPUs (Intel Xeon).", "r²SCAN+rVV10 single point with band energies, 3 runs (48 atoms, spin-polarised): from 11 min (9 k-points, bands at 11 k-points) to 30 min (36 k-points, bands at 50 k-points) on 16 vCPUs (Intel Xeon), summing to 65 min.", "r²SCAN+rVV10+SOC single point with band energies, unfinished (48 atoms, 9 k-points, bands at 11 k-points): 5.0 h on 16 vCPUs (Intel Xeon).", "Together these used 163 vCPU-hours."]}}